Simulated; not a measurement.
{"formula": "Cs2MnNp2Se6", "space_group": "C2/m", "property": "orbital make-up of the electronic states", "method": {"name": "r²SCAN+rVV10, with Löwdin's projections of the states", "program": "our DFT code", "known_error": "In our tests on 61 crystals, our DFT code and VASP agreed within 0.05 eV on a centre and 1 point on a share nine times in ten, but another choice of orbitals often changes a share by 10 to 60% of itself, and typically moves a centre by 0.1 eV, or by 0.3 for an early metal's d and 0.7 for a metal's p."}, "notes": ["Our DFT code projects the states on free atoms' orbitals, made orthogonal by Löwdin's method, and our own script averages over energy, so counts and shares are approximate.", "A shell's centre is the mean energy of the middle 80% of its filled states, over all its element's atoms, and its marks are the means around their 10% and 90% points. Its count includes its share of the bonds, so a formally empty shell has one too.", "Energies are from the valence-band top, and states are counted down to −12 eV, or −17 for Cs 5p, Np 6d and Se 4p. A shell may have gaps between its marks, so its centre is a mean and needn't be a level. Weight in a distant band can pull a mark far out, and the centre too.", "In reality the 5f states of Np are much changed by spin–orbit coupling and by correlation, which are left out, so their figures are only a rough guide.", "The shares of the highest filled and the lowest empty state are means over any states that are degenerate with them. Those within 0.3 eV can differ, since a flatter band nearby can outweigh that state.", "The rest of the states lies in shells that aren't named, such as most elements' outer s, or in no orbital, as between the atoms. Most metals' empty p shells aren't projected on, so their neighbours' counts and shares take in part of that weight.", "The empty d shell of Cs isn't projected on, so the other atoms' shares take in part of that weight.", "The d shell of Np is wide enough to take in part of the neighbours' states, so its weight in the filled states can be too high.", "These states are calculated without spin–orbit coupling, which would split Cs 5p and Se 4p.", "The remaining notes are on the crystal's structure and ground state.", "A partly filled 5f shell has several states in r²SCAN, and a calculation can end in one that is up to 0.1 eV per atom above the lowest, with another gap and another ranking of the magnetic orders.", "The ground state's moments on neptunium are the spins alone, without the orbital moments that spin–orbit coupling brings. The real moments on neptunium, and their order, may be quite different, or they may vanish.", "r²SCAN puts the filled 5f levels of neptunium too high and the empty ones too low, so the real gap may be much wider than r²SCAN's.", "r²SCAN+rVV10 can choose the wrong magnetic order, or give one to a crystal that really has none."], "values": {"filled_shells": {"Cs 5p": {"electrons_per_atom": 6.0, "centre_eV": -8.59, "lower_mark_eV": -9.0, "upper_mark_eV": -8.3}, "Mn 3d": {"electrons_per_atom": 5.3, "centre_eV": -2.7, "lower_mark_eV": -3.4, "upper_mark_eV": -0.9}, "Np 6d": {"electrons_per_atom": 2.3, "centre_eV": null, "lower_mark_eV": null, "upper_mark_eV": -1.4}, "Np 5f": {"electrons_per_atom": 3.9, "centre_eV": -0.94, "lower_mark_eV": -1.9, "upper_mark_eV": -0.5}, "Se 4p": {"electrons_per_atom": 4.7, "centre_eV": -1.98, "lower_mark_eV": -3.3, "upper_mark_eV": -0.8}}, "shares_within_0.3_eV_of_the_valence_band_top_percent": {"Se 4p": 59, "Mn 3d": 19, "Np 5f": 14, "Np 6d": 4, "the rest": 3}, "shares_within_0.3_eV_of_the_conduction_band_bottom_percent": {"Np 5f": 84, "Se 4p": 9, "Np 6d": 3, "Mn 3d": 1, "the rest": 3}, "shares_of_the_highest_filled_state_percent": {"Se 4p": 62, "Mn 3d": 18, "Np 5f": 14, "Np 6d": 4, "the rest": 2}, "shares_of_the_lowest_empty_state_percent": {"Np 5f": 90, "Se 4p": 4, "Np 6d": 3, "Mn 3d": 1, "the rest": 2}}, "structure": {"cell": {"a": 7.095, "b": 12.212, "c": 8.802, "beta": 105.43}, "sites": [["Cs", "4g", 0, 0.1662, 0], ["Mn", "2c", 0, 0, 0.5], ["Np", "4h", 0, 0.333, 0.5], ["Se", "4i", 0.2684, 0, 0.3197], ["Se", "8j", 0.2253, 0.1635, 0.6813]], "relaxed_in": "r²SCAN+rVV10", "starting_structure": "a calculated one from the Alexandria database"}, "ground_state": {"method": "r²SCAN+rVV10", "program": "our DFT code", "energy_above_hull_meV_per_atom": 47, "magnetic_order": "antiferromagnetic"}, "notes_on_the_results": {"notes": ["Part of Np 6d lies far down, among the s bands, which pull its lower mark down to −12.1 eV, and can pull its centre too, which comes out at −3.80 eV, so neither is given as a value.", "The highest energy at which Cs 5p holds most of the states is −8.30 eV, and the next band begins 4.20 eV above that."]}, "run_times": {"this_property": ["Our DFT code, r²SCAN+rVV10 single point with density of states (22 atoms, 60 k-points, 280-point k-mesh for the density of states, spin-polarised): 9.0 min on 32 vCPUs (Intel Xeon)."]}}